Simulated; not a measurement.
{"formula": "HfMoN2", "space_group": "Pnma", "property": "dilute substitutional solute", "of": {"solute": "Cu"}, "method": {"name": "r²SCAN supercell, relaxed in a fixed cell and corrected for its strain", "program": "dft", "known_error": "In pure non-magnetic metals, plain r²SCAN missed 22 measured heats of solution by 0.13 eV on average and up to 0.5, 32 changes of volume by 0.6 Å³ and up to 3.8, with transition metals' the worst, and 18 bindings with a vacancy by 0.07 eV and up to 0.2, and all three heats at saturation were 0.3 to 0.7 eV too high; no compound was checked."}, "notes": ["One atom of Cu took the place of one of Hf or Mo or N in a supercell of 96 atoms that repeats every 10.6 Å, and the atoms were relaxed in the fixed cell. Each of four unlike sites was calculated.", "An element's sites are numbered in the order in which the structure lists them.", "The values leave out spin–orbit coupling."], "structure": {"cell": {"a": 5.481, "b": 3.025, "c": 10.459}, "sites": [["Hf", "4c", 0.0896, 0.25, 0.1521], ["Mo", "4c", 0.4297, 0.25, 0.9059], ["N", "4c", 0.1575, 0.25, 0.7564], ["N", "4c", 0.2809, 0.25, 0.5026]], "relaxed_in": "r²SCAN", "starting_structure": "a calculated one from the Alexandria database"}, "values": {"replaces": "Hf", "heat_of_solution_from_its_element_eV": 1.17, "chemical_potential_of_the_replaced_atom_for_that_heat_from_its_element_eV": -2.92, "heat_of_solution_at_saturation_eV": 1.17, "change_of_volume_Å3_per_solute_atom": -1.2}, "ground_state": {"method": "r²SCAN", "program": "dft", "energy_above_hull_meV_per_atom": 15, "magnetic_order": "none"}, "notes_on_the_results": {"notes": ["Its heat of solution on Hf is 1.17 eV, counted from fcc Cu (space group Fm-3m). That is for the growth of the host that favours the solute most, with a chemical potential, counted from the element at 0 K, of −2.92 eV for Hf, in equilibrium with elemental Mo, solid Hf₃N₄ from the Materials Project and solid Mo₅N₆ (structure by analogy). The heat would be 1.60 eV on Mo, 4.13 eV on N2 and 4.97 eV on N1, in the growth that favours each. None of the compounds of Cu that were calculated would form first in that growth, so the heat at saturation is the same. The higher the heat at saturation, the less dissolves.", "With the Cu on Hf, relaxing moves the nearest atoms: 7 N by 0.08 Å outwards on average. The Cu ends 0.37 Å off the site, and as nearest neighbours has 7 N at 2.16 to 2.80 Å. By the cell's stress and the host's bulk modulus, each atom of Cu would shrink the crystal by 1.2 Å³, or 11% of a mean atom's volume. The Cu has next to no moment.", "On Mo the Cu would change the volume by −0.4 Å³, and has 5 N at 2.02 to 2.50 Å. On N2 it would change the volume by +9.6 Å³, and has 3 Mo at 2.37 to 2.45 Å, 3 Hf at 2.38 to 2.45 Å and 2 N at 2.68 Å. On N1 it would change the volume by +10.4 Å³, and has 2 Mo at 2.29 Å, 4 Hf at 2.41 to 2.45 Å and 2 N at 2.68 to 2.74 Å.", "No site between the atoms was calculated. Each cell was relaxed again after the Cu had been pushed 0.3 Å off its place, so that no symmetry could hold it. That gained no more than 0.02 eV. A lower form may still have been missed. Zero-point motion and the entropy of vibrations are left out."]}, "run_times": {"this_property": ["Choice of a supercell: 2 s on 16 vCPUs (Intel Xeon).", "r²SCAN single point (16 atoms, 1,134 k-points): 3.2 min on 4 vCPUs (AMD EPYC 7R43).", "r²SCAN single point, 10 runs: from 20 s (16 atoms, 1,134 k-points) to 9.0 min (96 atoms, 189 k-points) on 16 vCPUs (AMD EPYC), summing to 37 min.", "r²SCAN relaxation in a fixed cell, 12 runs (96 atoms, 16 k-points): from 62 s (5 steps) to 3.4 min (9 steps) on 16 vCPUs (AMD EPYC), summing to 23 min.", "Together these used 16 vCPU-hours.", "Its runs, timed or not, include those on the perfect crystal, but not any shared ones behind its elements' energies and its competing phases."]}}